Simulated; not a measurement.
{"material": "amorphous SiO₂/largely crystalline HfO₂ with an oxide layer of 75% Ta and 25% Gd", "family": "dipole layers between amorphous silica and largely crystalline hafnia", "design": {"dopant": "Gd", "codopant": "Ta", "share": 75}, "added_cations_1e14_per_cm2": {"Gd": 1.81, "Ta": 5.44}, "method": "Learned potentials made this structure. NEP89 quenched the two films, and PET-MAD relaxed them, and then, with every mass set to 25 u, melted the middle of the stack at 5000 K, held it at 3200 K for 4.5 ps, cooled it to 1400 K in 9 ps and then to 100 K, and relaxed it. r²SCAN in VASP at 420 eV (PAW, Γ point, dipole correction) then relaxed it for up to 12 steps, towards 0.12 eV/Å. Atoms tagged 0 stayed where the potentials put them, and those tagged 2 moved as one body. A threshold shift is the vacuum step of a blank, which is the same stack with a layer of HfO₂, less this stack's. The learned potential is poor for open 4f shells, so it melted Y in place of Gd, and only the DFT relaxation tells the two apart. There Gd is trivalent, with its 4f electrons held in the core, so their levels are left out of the gap. Our DFT code has no PAW file of Eu, Gd or Yb with 4f in the core, so VASP calculated these cells. The undoped ones are our DFT code's.", "check_against_measurements": "This method missed its check: for six elements, differences between mean shifts were 0.32 V off, where 0.25 was allowed and predicting no change gives 0.44. That supports a large change's direction, and not its size. The other quantities are unchecked. Measured with Gd alone, in other stacks: about −0.35 V from a cap of unknown dose, though +0.11 V without the gate's silicon overlayer (Caraveo-Frescas et al., Applied Physics Letters, 2012).", "limits": "There is no silicon channel, gate metal or fixed charge, and the layer was put at the interface by hand. The potentials have no explicit long-range electrostatics. PET-MAD's energies favour large dipoles more than r²SCAN's do, so it probably exaggerates differences between layers. The slab's free faces can set its gap. The melt's height is fixed by an assumed volume for each oxide, which the added thickness mostly repeats.", "note": "This is one small glass. Its step scatters from glass to glass by 0.6 to 1.2 V, depending on the layer, so only the mean of many is a prediction. A state's shares are of its weight inside VASP's PAW spheres, and another division would give other shares.", "zero_of_the_shifts": "The blank only adds HfO₂ to HfO₂, which should shift nothing, yet its vacuum step lies 0.26 ± 0.05 V from that of the stack with no layer, for an unknown cause. So the zero of these shifts is unsure by about that much, and those from the blank were mostly more negative than the measured ones. This layer's mean shift is negative from the blank and positive from the stack with no layer, so the calculation doesn't show which way it moves a threshold.", "threshold_shift_of_all_cells_V": {"mean": -0.2, "standard_error": 0.069, "cells": 125, "mean_from_the_stack_with_no_layer": 0.067}, "r2SCAN": {"vacuum_step_hafnia_less_silica_eV": -1.103, "slab_gap_eV": 3.973, "highest_filled_state_shares": {"Si": 0.0, "O": 0.95, "Hf": 0.05, "Gd": 0.0, "Ta": 0.0}, "lowest_empty_state_shares": {"Si": 0.0, "O": 0.15, "Hf": 0.02, "Gd": 0.01, "Ta": 0.81}, "threshold_shift_V": -0.37, "largest_force_left_eV_per_angstrom": 0.118, "dopants": {"Gd": {"effective_coordination_number": 5.99, "oxygen_bond_angstrom": 2.35, "share_of_its_oxygens_on_Si": 0.0, "share_of_its_oxygens_on_Hf": 0.73}, "Ta": {"effective_coordination_number": 4.64, "oxygen_bond_angstrom": 1.914, "share_of_its_oxygens_on_Si": 0.17, "share_of_its_oxygens_on_Hf": 0.43}}, "Si_O_Si_bridges": 46, "oxygens_on_one_Si": 4, "O_O_bonds": 0}, "structure_from_the_learned_potentials": {"cell_angstrom": [10.5, 10.5, 30.0], "elements": "Si Si O O O O O Si O O Si O O O Si O O O Si O O Si Si O O O O Si O O O O Si O Si O Si O Si O O O O O Si O Si Si Si O O Si Si O O O O O O Si O O O O O Si O Si Si O Si O O O O Hf O Hf Hf Hf O O O O O O Hf Hf Hf O O O Hf Hf Hf O O O O O Hf O O O O Hf Hf O O Hf O Hf O O O Hf Hf O O O Hf Hf O O Hf O Hf Hf O Hf O Hf O O O O O O O O O O O O O Gd O O Ta O O Ta O Ta O O O Ta O Gd O O O O Ta O O O Ta O", "tags": "00011101010000001100100100011011000111101101111110000000010110110001011022212212211211211212211211212222111122221212121212111122212211111111222211111111111111111111111111", "positions_angstrom": [[7.484, 8.54, 6.39], [7.099, 0.85, 6.379], [1.597, 6.34, 6.048], [5.226, 0.726, 12.4], [7.979, 6.913, 13.946], [9.033, 8.944, 11.911], [4.735, 9.194, 9.057], [2.091, 8.935, 11.711], [6.748, 2.186, 5.513], [9.73, 0.993, 11.383], [2.865, 2.581, 6.516], [6.34, 3.605, 7.623], [8.898, 7.745, 6.437], [1.711, 3.65, 6.079], [1.023, 4.974, 6.69], [5.766, 0.5, 7.279], [2.767, 5.446, 12.596], [8.036, 4.477, 12.034], [5.43, 6.338, 6.154], [4.28, 2.982, 5.875], [6.52, 2.521, 11.096], [6.027, 9.98, 8.529], [9.657, 0.68, 8.209], [10.49, 3.332, 11.522], [5.428, 6.012, 7.769], [2.886, 7.628, 8.005], [1.308, 4.886, 8.292], [3.751, 4.186, 12.296], [1.478, 6.232, 10.513], [9.919, 5.189, 6.498], [6.559, 0.196, 9.926], [10.458, 5.672, 12.578], [6.574, 5.019, 8.406], [10.076, 2.051, 9.004], [5.82, 3.424, 6.082], [1.719, 1.781, 10.341], [5.662, 1.165, 10.895], [8.748, 4.565, 14.964], [1.443, 6.214, 12.13], [6.456, 7.503, 5.724], [4.303, 1.352, 10.034], [9.662, 5.177, 10.081], [7.07, 8.876, 7.939], [1.545, 7.736, 12.669], [6.588, 4.104, 11.379], [6.442, 4.887, 9.98], [9.586, 4.662, 11.619], [4.261, 10.408, 13.433], [9.782, 9.956, 10.887], [3.097, 2.569, 8.115], [2.08, 8.963, 5.919], [1.762, 10.338, 6.749], [2.645, 7.499, 6.4], [8.332, 1.097, 7.399], [2.472, 10.2, 8.193], [7.482, 9.965, 5.579], [10.321, 6.966, 8.449], [2.883, 8.445, 10.422], [4.007, 6.961, 5.711], [0.478, 5.802, 9.351], [3.014, 9.889, 12.564], [2.395, 1.121, 5.995], [9.414, 9.982, 9.306], [3.432, 3.645, 10.773], [0.201, 0.15, 7.079], [9.241, 6.435, 7.327], [7.943, 5.784, 8.019], [0.139, 2.064, 10.552], [3.154, 8.936, 8.927], [0.832, 9.627, 11.039], [3.104, 2.389, 9.752], [5.884, 4.93, 5.426], [5.595, 4.247, 22.557], [5.598, 7.748, 22.55], [8.123, 0.754, 22.751], [0.207, 7.702, 20.463], [8.12, 7.752, 22.748], [4.339, 0.747, 24.134], [5.339, 0.806, 20.387], [9.588, 4.25, 24.146], [2.869, 7.744, 22.741], [4.226, 5.866, 20.277], [4.319, 3.746, 18.516], [0.348, 0.76, 22.553], [1.54, 4.117, 18.813], [8.347, 5.977, 17.091], [4.34, 4.245, 24.14], [8.086, 2.552, 19.248], [2.754, 9.437, 19.29], [5.629, 2.499, 24.514], [2.366, 2.083, 16.954], [0.344, 4.247, 22.563], [9.589, 7.75, 24.135], [7.988, 5.969, 19.184], [0.246, 4.291, 20.433], [3.189, 2.493, 24.569], [1.491, 7.817, 18.866], [9.499, 9.387, 20.624], [0.38, 9.502, 24.497], [6.214, 1.614, 18.685], [1.757, 9.498, 23.03], [0.346, 7.746, 22.553], [2.873, 0.75, 22.744], [3.19, 9.495, 24.555], [9.497, 7.961, 18.496], [10.47, 0.728, 20.501], [5.311, 4.202, 20.448], [6.715, 5.924, 20.903], [8.439, 6.005, 24.568], [9.592, 0.751, 24.138], [5.599, 0.757, 22.555], [1.753, 2.497, 23.043], [10.245, 8.432, 15.129], [5.628, 9.498, 24.502], [4.132, 2.449, 20.661], [7.005, 6.0, 23.04], [2.647, 2.407, 19.187], [8.12, 4.251, 22.76], [3.294, 4.918, 16.291], [3.19, 6.0, 24.566], [5.277, 7.663, 20.338], [7.007, 9.502, 23.038], [1.509, 2.58, 20.907], [7.573, 9.633, 17.123], [8.068, 9.403, 19.066], [6.775, 2.5, 20.92], [4.337, 7.745, 24.13], [1.752, 5.995, 23.042], [8.441, 9.501, 24.566], [0.445, 8.07, 17.052], [0.379, 6.002, 24.514], [7.005, 2.501, 23.045], [4.249, 9.53, 20.669], [3.823, 0.657, 18.649], [6.776, 9.746, 20.648], [9.438, 6.09, 20.534], [1.434, 5.987, 20.904], [8.965, 0.756, 18.995], [1.526, 9.396, 20.934], [6.26, 7.346, 15.914], [8.441, 2.5, 24.574], [5.628, 5.999, 24.506], [0.381, 2.497, 24.517], [2.869, 4.246, 22.757], [6.719, 4.334, 18.927], [10.096, 4.381, 16.647], [6.853, 7.66, 19.043], [1.091, 3.614, 15.234], [6.357, 9.149, 15.764], [5.204, 9.344, 14.154], [0.859, 6.234, 16.866], [5.905, 3.114, 17.307], [1.382, 0.714, 19.124], [7.428, 5.703, 15.502], [4.916, 9.89, 16.721], [3.402, 0.61, 14.677], [3.499, 3.257, 13.598], [2.874, 3.389, 15.447], [4.016, 7.882, 18.752], [2.916, 5.877, 18.351], [7.782, 2.814, 17.147], [7.799, 9.654, 14.445], [5.348, 4.58, 12.317], [9.527, 2.55, 20.716], [8.957, 8.438, 13.774], [2.095, 9.561, 17.006], [9.346, 4.228, 18.833], [6.034, 4.553, 15.999], [3.371, 0.443, 16.578], [4.717, 2.156, 16.211]]}, "structure_after_r2SCAN": {"cell_angstrom": [10.5, 10.5, 30.0], "elements": "Si Si O O O O O Si O O Si O O O Si O O O Si O O Si Si O O O O Si O O O O Si O Si O Si O Si O O O O O Si O Si Si Si O O Si Si O O O O O O Si O O O O O Si O Si Si O Si O O O O Hf O Hf Hf Hf O O O O O O Hf Hf Hf O O O Hf Hf Hf O O O O O Hf O O O O Hf Hf O O Hf O Hf O O O Hf Hf O O O Hf Hf O O Hf O Hf Hf O Hf O Hf O O O O O O O O O O O O O Gd O O Ta O O Ta O Ta O O O Ta O Gd O O O O Ta O O O Ta O", "tags": "00011101010000001100100100011011000111101101111110000000010110110001011022212212211211211212211211212222111122221212121212111122212211111111222211111111111111111111111111", "positions_angstrom": [[7.484, 8.54, 6.39], [7.099, 0.85, 6.379], [1.597, 6.34, 6.048], [5.259, 0.686, 12.372], [8.009, 6.743, 13.797], [9.047, 8.855, 11.813], [4.735, 9.194, 9.057], [2.092, 8.914, 11.666], [6.748, 2.186, 5.513], [9.757, 0.941, 11.37], [2.865, 2.581, 6.516], [6.34, 3.605, 7.623], [8.898, 7.745, 6.437], [1.711, 3.65, 6.079], [1.023, 4.974, 6.69], [5.766, 0.5, 7.279], [2.765, 5.394, 12.608], [8.039, 4.467, 12.016], [5.43, 6.338, 6.154], [4.28, 2.982, 5.875], [6.521, 2.526, 11.088], [6.027, 9.98, 8.529], [9.657, 0.68, 8.209], [10.474, 3.301, 11.54], [5.428, 6.012, 7.769], [2.886, 7.628, 8.005], [1.308, 4.886, 8.292], [3.767, 4.165, 12.241], [1.49, 6.213, 10.512], [9.919, 5.189, 6.498], [6.576, 0.202, 9.909], [10.47, 5.668, 12.572], [6.574, 5.019, 8.406], [10.076, 2.051, 9.004], [5.82, 3.424, 6.082], [1.73, 1.794, 10.345], [5.678, 1.165, 10.881], [8.79, 4.378, 14.79], [1.465, 6.19, 12.127], [6.456, 7.503, 5.724], [4.312, 1.359, 10.032], [9.678, 5.16, 10.087], [7.07, 8.876, 7.939], [1.57, 7.721, 12.645], [6.592, 4.108, 11.369], [6.446, 4.888, 9.974], [9.591, 4.643, 11.625], [4.261, 10.355, 13.355], [9.786, 9.909, 10.844], [3.097, 2.569, 8.115], [2.08, 8.963, 5.919], [1.762, 10.338, 6.749], [2.645, 7.499, 6.4], [8.332, 1.097, 7.399], [2.472, 10.2, 8.193], [7.482, 9.965, 5.579], [10.321, 6.966, 8.449], [2.902, 8.395, 10.405], [4.007, 6.961, 5.711], [0.483, 5.798, 9.352], [2.999, 9.918, 12.468], [2.395, 1.121, 5.995], [9.4, 9.969, 9.273], [3.449, 3.684, 10.702], [0.201, 0.15, 7.079], [9.241, 6.435, 7.327], [7.943, 5.784, 8.019], [0.145, 2.043, 10.557], [3.154, 8.936, 8.927], [0.841, 9.581, 10.961], [3.113, 2.392, 9.741], [5.884, 4.93, 5.426], [5.618, 4.053, 22.378], [5.621, 7.554, 22.371], [8.146, 0.56, 22.572], [0.232, 7.505, 20.304], [8.143, 7.558, 22.569], [4.362, 0.553, 23.955], [5.366, 0.614, 20.235], [9.612, 4.056, 23.967], [2.892, 7.55, 22.562], [4.283, 5.674, 20.124], [4.348, 3.551, 18.381], [0.371, 0.566, 22.374], [1.54, 3.894, 18.659], [8.347, 5.773, 16.947], [4.363, 4.051, 23.96], [8.123, 2.341, 19.1], [2.793, 9.237, 19.169], [5.652, 2.305, 24.335], [2.395, 1.906, 16.873], [0.367, 4.053, 22.384], [9.612, 7.556, 23.956], [8.017, 5.766, 19.038], [0.266, 4.093, 20.278], [3.212, 2.299, 24.39], [1.521, 7.645, 18.713], [9.528, 9.184, 20.457], [0.403, 9.308, 24.318], [6.25, 1.42, 18.538], [1.78, 9.304, 22.851], [0.37, 7.552, 22.373], [2.896, 0.556, 22.564], [3.213, 9.301, 24.376], [9.519, 7.759, 18.342], [10.493, 0.522, 20.34], [5.346, 4.006, 20.294], [6.754, 5.714, 20.738], [8.462, 5.811, 24.388], [9.615, 0.557, 23.958], [5.622, 0.563, 22.376], [1.776, 2.303, 22.864], [10.244, 8.281, 15.051], [5.651, 9.304, 24.322], [4.17, 2.25, 20.506], [7.028, 5.806, 22.86], [2.675, 2.218, 19.048], [8.143, 4.057, 22.581], [3.301, 4.691, 16.129], [3.213, 5.806, 24.386], [5.314, 7.471, 20.185], [7.03, 9.308, 22.859], [1.538, 2.396, 20.746], [7.572, 9.396, 16.981], [8.102, 9.2, 18.918], [6.804, 2.314, 20.755], [4.36, 7.551, 23.95], [1.775, 5.801, 22.863], [8.464, 9.307, 24.387], [0.47, 7.869, 16.925], [0.402, 5.808, 24.334], [7.028, 2.307, 22.866], [4.279, 9.341, 20.53], [3.858, 0.452, 18.525], [6.807, 9.568, 20.48], [9.473, 5.908, 20.37], [1.464, 5.788, 20.716], [8.999, 0.549, 18.838], [1.55, 9.193, 20.775], [6.248, 7.129, 15.736], [8.464, 2.306, 24.394], [5.651, 5.805, 24.327], [0.404, 2.303, 24.337], [2.892, 4.052, 22.578], [6.745, 4.142, 18.772], [10.131, 4.13, 16.506], [6.902, 7.465, 18.927], [1.132, 3.322, 15.072], [6.357, 8.942, 15.606], [5.16, 9.215, 14.022], [0.869, 6.037, 16.718], [5.945, 2.931, 17.172], [1.428, 0.516, 18.992], [7.454, 5.506, 15.338], [4.916, 9.68, 16.574], [3.39, 0.548, 14.593], [3.55, 3.113, 13.442], [2.926, 3.141, 15.3], [4.061, 7.707, 18.617], [2.927, 5.685, 18.208], [7.842, 2.628, 17.016], [7.785, 9.465, 14.298], [5.351, 4.599, 12.295], [9.564, 2.339, 20.55], [8.995, 8.27, 13.657], [2.108, 9.355, 16.856], [9.354, 4.032, 18.722], [6.073, 4.321, 15.805], [3.376, 0.247, 16.496], [4.747, 1.97, 16.092]]}, "run_times": ["melt and quench of 2 cells with the learned potential PET-MAD, 64 runs (170 atoms): 2,797 to 6,468 s each on 4 vCPUs (AMD EPYC, Intel Xeon).", "r²SCAN relaxation in VASP, 127 runs (170 atoms): 1,144 to 11,300 s each on 16 vCPUs (AMD EPYC, Intel Xeon).", "HSE06 single point in VASP, 4 runs (170 atoms): 1,618 to 2,633 s each on 16 vCPUs (AMD EPYC)."]}